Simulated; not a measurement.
{"formula": "Sr4AuSn", "space_group": "C2/c", "property": "Mössbauer parameters", "of": {"nucleus": "119Sn"}, "method": {"name": "r²SCAN", "program": "dft", "known_error": "In our tests its isomer shifts missed 27 measured ones by 0.12 mm/s on average, and its splittings were typically a quarter off, and too large for tin(II)."}, "notes": ["The parameters are for atoms at rest. Velocities are for the γ ray of 23.87 keV. The splitting has the sign of eQVzz, for the excited level's tabulated quadrupole moment Q of −132 mb (Stone, IAEA, INDC(NDS)-0833, 2021).", "The isomer shift is against CaSnO₃ or SnO₂, from the density at the nucleus by a straight line that is fitted to the measured shifts of 27 sites. How well it ranks similar crystals hasn't been tested.", "Spin–orbit coupling is left out, which can move the gradients at and beside Au and Sn. In our tests it moved some heavy elements' by next to nothing, and Bi's in Bi₂Se₃ by over half."], "structure": {"cell": {"a": 10.341, "b": 14.984, "c": 7.449, "beta": 124.86}, "sites": [["Sr", "8f", 0.1216, 0.1804, 0.0919], ["Sr", "8f", 0.2059, 0.4452, 0.2716], ["Au", "4e", 0, 0.0041, 0.25], ["Sn", "4e", 0, 0.6344, 0.25]], "relaxed_in": "r²SCAN", "starting_structure": "a calculated one from the Alexandria database"}, "values": {"sites": {"Sn": {"isomer_shift_mm_per_s": 1.94, "quadrupole_splitting_mm_per_s": -0.71, "Vzz_1e21_V_per_m2": 8.6, "asymmetry": 0.02, "Vzz_axis": "at 56° to its shortest bond (to Sr)"}}}, "ground_state": {"method": "r²SCAN", "program": "dft", "energy_above_hull_meV_per_atom": 92, "magnetic_order": "none"}, "notes_on_the_results": {"notes": ["By Löwdin's projections, Sn's valence shell holds 1.36 s and 3.41 p electrons, of which the p orbital along the axis of Vzz holds 1.08 electrons, and the two across it 1.17 each on average. These counts move charge from anions to cations, so they compare only between sites with like neighbours, and to about 0.03 electron. In our tests an imbalance of under 0.2 electron followed the gradient poorly. In a few test crystals an s electron was worth about +3.6 mm/s of shift, and a p electron −0.4."]}, "run_times": {"this_property": ["r²SCAN single point with electric field gradients, 2 runs (12 atoms): 27 s (245 k-points) and 41 s (441 k-points) on 16 vCPUs (Intel Xeon).", "r²SCAN single point (12 atoms, 224 k-points): 50 s on 16 vCPUs (Intel Xeon).", "Together these used 31 vCPU-minutes."]}}